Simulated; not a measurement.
{"formula": "BaSe", "space_group": "Fm-3m", "property": "the optical frequencies, with the atoms that move in each", "method": {"name": "lattice dynamics at Γ, starting from the crystal as relaxed in SCAN", "program": "VASP 6.6.1", "run_in": "SCAN", "as_run": ["VASP calculated the vibrations at Γ from displacements in SCAN, for the relaxed crystal."], "in_general": "The harmonic frequencies at the zone centre of the primitive cell are calculated in the ground state's own method and magnetic order, for a metal or an insulator. They leave out the longitudinal shift, anharmonicity and the rest of the zone, so they can't show that a crystal is stable. Against 15 or more crystals' measurements, r²SCAN's and HSE06's highest frequency was typically 2 or 3% off, more if soft. Our DFT code gives the force constants, or VASP the forces on displaced atoms, from which our own scripts take them. The scripts impose the crystal's symmetry and the acoustic sum rule, and find the modes."}, "notes": ["VASP calculated the vibrations at Γ from displacements in SCAN, for the relaxed crystal."], "values": {"lowest_optical_vibration_at_Γ_in_cm⁻¹": 107, "highest_vibration_at_Γ_without_the_longitudinal_shift_in_cm⁻¹": 107}, "structure": {"cell": {"a": 6.637}, "sites": [["Ba", "4a", 0, 0, 0], ["Se", "4b", 0.5, 0.5, 0.5]], "relaxed_in": "SCAN", "starting_structure": "a measured one from the Crystallography Open Database"}, "notes_on_the_results": {"notes": ["Optical vibrations at Γ in cm⁻¹: 107 (×3). Its kinetic energy is 63% Se and 37% Ba. In a polar crystal these are the transverse frequencies.", "Each element's frequency in cm⁻¹, if one of its atoms moved in every primitive cell, all in step, with the other atoms held, as a root mean square over sites and directions: Ba 65 and Se 85. The root mean square of all the frequencies at Γ, with the three acoustic ones as zero, is 76 cm⁻¹."]}, "run_times": {"this_calculation": ["VASP, SCAN forces in one displaced cell for Γ phonons, 4 runs (2 atoms, 6×6×6 k-mesh): 22 to 34 s each on 16 vCPUs, summing to 1.8 min."]}}